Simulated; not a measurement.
{"formula": "Ca4PdGe", "space_group": "C2/c", "property": "orbital make-up of the electronic states", "method": {"name": "r²SCAN, with Löwdin's projections of the states", "program": "our DFT code", "known_error": "In our tests on 61 crystals, our DFT code and VASP agreed within 0.05 eV on a centre and 1 point on a share nine times in ten, but another choice of orbitals often changes a share by 10 to 60% of itself, and typically moves a centre by 0.1 eV, or by 0.3 for an early metal's d and 0.7 for a metal's p."}, "notes": ["Our DFT code projects the states on free atoms' orbitals, made orthogonal by Löwdin's method, and our own script averages over energy, so counts and shares are approximate.", "A shell's centre is the mean energy of the middle 80% of its filled states, over all its element's atoms, and its marks are the means around their 10% and 90% points. Its count includes its share of the bonds, so a formally empty shell has one too.", "Energies are from the Fermi level, and states are counted down to −12 eV, or −17 for Ge 4s and Ge 4p. A shell may have gaps between its marks, so its centre is a mean and needn't be a level. Weight in a distant band can pull a mark far out, and the centre too.", "Densities of states are of both spins, and are converged to about 5%, except beside narrow peaks and in dips. Those at the Fermi level are averaged over about 0.1 eV, so beside a steep edge they take in its tail.", "The rest of the states lies in shells that aren't named, such as most elements' outer s, or in no orbital, as between the atoms. Most metals' empty p shells aren't projected on, so their neighbours' counts and shares take in part of that weight.", "The empty d shell of Ca is projected on for the shares, and not for the counts.", "The d shell of Ca is wide enough to take in part of the neighbours' states, so its weight at the Fermi level can be too high."], "values": {"filled_shells": {"Pd 4d": {"electrons_per_atom": 9.7, "centre_eV": -3.06, "lower_mark_eV": -3.4, "upper_mark_eV": -2.5}, "Ge 4s": {"electrons_per_atom": 1.8, "centre_eV": -8.05, "lower_mark_eV": -8.2, "upper_mark_eV": -5.8}, "Ge 4p": {"electrons_per_atom": 4.4, "centre_eV": -1.66, "lower_mark_eV": -2.8, "upper_mark_eV": -0.7}}, "states_at_the_fermi_level_per_eV_per_atom": 0.49, "mean_states_per_eV_per_atom_in_ranges_from_the_fermi_level": {"−1.5 to 0 eV": 0.5, "−0.3 to 0 eV": 0.49, "0 to 0.3 eV": 0.48, "0 to 1.5 eV": 0.83}, "shares_at_the_fermi_level_percent": {"Ca 3d": 48, "Ge 4p": 12, "Pd 4d": 3, "Ge 4s": 1, "the rest": 36}, "states_at_the_fermi_level_per_eV_per_atom_of_its_element": {"Ca 3d": 0.35, "Pd 4d": 0.095, "Ge 4s": 0.017, "Ge 4p": 0.34}}, "structure": {"cell": {"a": 9.368, "b": 13.664, "c": 6.67, "beta": 124.4}, "sites": [["Ca", "8f", 0.1257, 0.1822, 0.0941], ["Ca", "8f", 0.2013, 0.4448, 0.2653], ["Pd", "4e", 0, 0.0055, 0.25], ["Ge", "4e", 0, 0.6347, 0.25]], "relaxed_in": "r²SCAN", "starting_structure": "a calculated one from the Alexandria database"}, "ground_state": {"method": "r²SCAN", "program": "our DFT code", "energy_above_hull_meV_per_atom": 77, "magnetic_order": "none"}, "notes_on_the_results": {"notes": ["Within 1.5 eV of the Fermi level the density of states, per eV and atom and averaged over about 0.1 eV, is highest (1.23) at +1.20 eV. Within 1.5 eV of the Fermi level it is lowest (0.17) at −0.85 eV."]}, "run_times": {"this_property": ["Our DFT code, r²SCAN single point with density of states, 2 runs (12 atoms, 6×6×6 k-mesh, 11×11×11 k-mesh for the density of states): 63 to 68 s each on 16 vCPUs (AMD EPYC).", "Of these, the runs added for the analysis of the shells (methods run: r²SCAN) used 17 vCPU-minutes.", "Of these, the runs added for the analysis of the Fermi level (methods run: r²SCAN) used 18 vCPU-minutes.", "A calculation may also rest on runs that weren't added for it."]}}